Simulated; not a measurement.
{"formula": "Hf2ZrNiPd3As4", "space_group": "Pm", "property": "plasma frequency and Fermi velocity", "method": {"name": "r²SCAN", "program": "The DFT code and BoltzTraP2 26.3.1", "known_error": "In our tests on 28 metals, its plasma frequencies missed the measured ones by 13% in the median and were mostly too high, most of all in the magnets Fe and FeSn, at 1.7 and 2.6 times the measured."}, "notes": ["BoltzTraP2 interpolated the bands from 5746 irreducible k-points. The sums over the Fermi surface are at 300 K, without spin–orbit coupling. The plasma frequency is Drude's, unscreened. All electrons are taken to have one mean free path λ, which isn't calculated. Correlations that make electrons heavier are left out."], "caution": "Some of these results are doubtful; see the notes after them.", "values": {"plasma_frequency_eV": 0.86, "rms_fermi_velocity_1e5_m_per_s": 2.22, "resistivity_times_mean_free_path_1e-16_ohm_m2": 166, "lowest_plasma_frequency_eV": 0.62, "highest_plasma_frequency_eV": 0.97, "resistivity_times_mean_free_path_along_best_axis_1e-16_ohm_m2": 119, "resistivity_times_mean_free_path_along_worst_axis_1e-16_ohm_m2": 383}, "structure": {"cell": {"a": 6.527, "b": 3.887, "c": 7.565, "beta": 90.54}, "sites": [["Hf", "1a", 0, 0, 0], ["Hf", "1a", 0.4983, 0, 0.1425], ["Zr", "1b", 0.5708, 0.5, 0.5148], ["Ni", "1a", 0.89, 0, 0.373], ["Pd", "1a", 0.4119, 0, 0.7659], ["Pd", "1b", 0.179, 0.5, 0.2669], ["Pd", "1b", 0.687, 0.5, 0.8895], ["As", "1a", 0.2739, 0, 0.4554], ["As", "1a", 0.8241, 0, 0.682], ["As", "1b", 0.2739, 0.5, 0.9424], ["As", "1b", 0.7899, 0.5, 0.2114]], "relaxed_in": "r²SCAN", "starting_structure": "a calculated one from the Open Quantum Materials Database"}, "ground_state": {"method": "r²SCAN", "program": "dft", "energy_above_hull_meV_per_atom": 25, "magnetic_order": "none"}, "notes_on_the_results": {"notes": ["The plasma frequency is 0.97 eV at 3° from [101], 0.96 along b and 0.62 at 6° from [10−1], with a root mean square of 0.86. On their own k-mesh, these sums have 0.10 states per eV and atom at the Fermi level.", "The resistivity times λ is 119 × 10⁻¹⁶ Ω m² along b, 142 at 5° from [101] and 383 at 3° from [10−1], with a harmonic mean of 166.", "In this method it has few carriers, whose number rests on a slight overlap of the bands, so these figures are only rough."]}, "run_times": {"this_property": ["r²SCAN single point with band energies, 14 runs (11 atoms, 240 k-points): from 23 s (bands at 320 k-points) to 2.0 min (bands at 1,063 k-points) on 16 vCPUs, summing to 17 min.", "BoltzTraP2, band interpolation and Boltzmann transport, 4 runs (11 atoms, 4 bands): from 2 s (280 irreducible k-points) to 20 s (2,126 irreducible k-points) on 4 vCPUs (AMD EPYC), summing to 30 s.", "BoltzTraP2, band interpolation and Boltzmann transport (11 atoms, 4 bands, 5,746 irreducible k-points): 70 s on 32 vCPUs (AMD EPYC).", "Together these used 5.2 vCPU-hours."]}}